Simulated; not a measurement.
{"formula": "MgGaSn", "space_group": "I4mm", "property": "plasma frequency and Fermi velocity", "method": {"name": "r²SCAN", "program": "The DFT code and BoltzTraP2 26.3.1", "known_error": "In our tests on 28 metals, its plasma frequencies missed the measured ones by 13% in the median and were mostly too high, most of all in the magnets Fe and FeSn, at 1.7 and 2.6 times the measured."}, "notes": ["BoltzTraP2 interpolated the bands from 264 irreducible k-points. The sums over the Fermi surface are at 300 K, without spin–orbit coupling. The plasma frequency is Drude's, unscreened. All electrons are taken to have one mean free path λ, which isn't calculated. Correlations that make electrons heavier are left out.", "The remaining notes are on the crystal's structure and ground state.", "r²SCAN puts grey tin, the reference for Sn, about 0.1 eV per atom too far below white tin, the metal (against the real difference in Mehl et al., arXiv:2010.07168). So a metal's formation energy can be about 0.1 eV too high for each Sn atom, as our fit to measured intermetallics also finds, with a wide scatter. That changes its energy above the hull only where elemental Sn is a competing phase."], "caution": "The crystal's structure or ground state is in some doubt; see the notes after the results.", "values": {"plasma_frequency_eV": 9.41, "rms_fermi_velocity_1e5_m_per_s": 13.6, "resistivity_times_mean_free_path_1e-16_ohm_m2": 7.91, "lowest_plasma_frequency_eV": 8.29, "highest_plasma_frequency_eV": 9.92, "resistivity_times_mean_free_path_along_best_axis_1e-16_ohm_m2": 7.24, "resistivity_times_mean_free_path_along_worst_axis_1e-16_ohm_m2": 9.68}, "structure": {"cell": {"a": 3.278, "c": 12.139}, "sites": [["Mg", "2a", 0, 0, 0], ["Ga", "2a", 0, 0, 0.3507], ["Sn", "2a", 0, 0, 0.6826]], "relaxed_in": "r²SCAN", "starting_structure": "a calculated one from the Alexandria database"}, "ground_state": {"method": "r²SCAN", "program": "dft", "energy_above_hull_meV_per_atom": 182, "magnetic_order": "none"}, "notes_on_the_results": {"notes": ["The plasma frequency is 9.92 eV in the ab plane and 8.29 along c, with a root mean square of 9.41. On their own k-mesh, these sums have 0.40 states per eV and atom at the Fermi level.", "The resistivity times λ is 7.24 × 10⁻¹⁶ Ω m² in the ab plane and 9.68 along c, with a harmonic mean of 7.91.", "The remaining notes are on the crystal's structure and ground state.", "Another structure of this formula, one built by analogy with a form of CaGaSn, in space group P6_3/mmc, lies 74 meV per atom below the crystal."]}, "run_times": {"this_property": ["r²SCAN single point with band energies, 3 runs (3 atoms, 800 k-points): from 12 s (bands at 320 k-points) to 19 s (bands at 264 k-points) on 4 vCPUs (AMD EPYC), summing to 46 s.", "BoltzTraP2, band interpolation and Boltzmann transport, 2 runs (3 atoms, 4 bands): 8 s (264 irreducible k-points) and 10 s (108 irreducible k-points) on 4 vCPUs (Intel Xeon).", "Together these used 4.3 vCPU-minutes."]}}